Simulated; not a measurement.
{"formula": "Na2Li3IrO6", "space_group": "C2/m", "property": "electric field gradients and quadrupole couplings", "method": {"name": "r²SCAN", "program": "dft", "known_error": "These runs use the DFT code's usual PAW data, as the ground state did."}, "notes": ["The gradients are for atoms at rest. Vzz is the tensor's principal value of largest size. A coupling is the size of eQVzz/h, for the isotope's tabulated quadrupole moment Q (Stone, IAEA, INDC(NDS)-0833, 2021). A site's number counts its element's sites in the structure's order.", "Spin–orbit coupling is left out, which can move the gradients at and beside Ir. In our tests it moved some heavy elements' by next to nothing, and Bi's in Bi₂Se₃ by over half.", "The gradients are those of the magnetic state, whose order, uneven filling of the orbitals or slight distortion can give a site a gradient or an asymmetry that the structure's symmetry forbids. Where it makes a site's atoms differ, the largest is given. An NQR line leaves out the hyperfine field of that order, which would split it.", "The gradient at Ir depends on how its open d shell is filled, which spin–orbit coupling, left out here, can change. In our tests on four salts of Fe with nearly degenerate d orbitals, the splittings were mostly 1.6 to 3 times too large.", "The remaining notes are on the crystal's structure and ground state.", "Without a U, r²SCAN can turn an insulating oxide or halide with moments into a metal.", "The magnetic orders were compared without spin–orbit coupling, which is strong on Ir, and can change which is lowest.", "r²SCAN can give a metal moments that are too large, or that the real one lacks, and can choose the wrong order."], "caution": "Some of these results are doubtful; see the notes after them.", "structure": {"cell": {"a": 5.417, "b": 9.571, "c": 5.056, "beta": 110.89}, "sites": [["Na", "4g", 0, 0.17, 0], ["Li", "2c", 0, 0, 0.5], ["Li", "4h", 0, 0.3513, 0.5], ["Ir", "2b", 0, 0.5, 0], ["O", "4i", 0.2899, 0, 0.2323], ["O", "8j", 0.219, 0.361, 0.2456]], "relaxed_in": "r²SCAN", "starting_structure": "a calculated one from the Alexandria database"}, "values": {"sites": {"Na": {"Vzz_1e21_V_per_m2": -0.43, "asymmetry": 0.81, "isotope": "23Na", "quadrupole_coupling_size_MHz": 1.09, "highest_NQR_line_MHz": 0.6}, "Li1": {"Vzz_1e21_V_per_m2": 0.2, "asymmetry": 0.03, "isotope": "7Li", "quadrupole_coupling_size_MHz": 0.192, "highest_NQR_line_MHz": 0.096}, "Li2": {"Vzz_1e21_V_per_m2": -0.13, "asymmetry": 0.29, "isotope": "7Li", "quadrupole_coupling_size_MHz": 0.124, "highest_NQR_line_MHz": 0.063}, "Ir": {"Vzz_1e21_V_per_m2": 9.29, "asymmetry": 0.05, "Vzz_axis": "at 47° to its shortest bond (to O)", "isotope": "191Ir", "quadrupole_coupling_size_MHz": 183, "highest_NQR_line_MHz": 91.7}, "O1": {"Vzz_1e21_V_per_m2": 6.57, "asymmetry": 0.43, "isotope": "17O", "quadrupole_coupling_size_MHz": 4.06, "highest_NQR_line_MHz": 1.18}, "O2": {"Vzz_1e21_V_per_m2": 7.0, "asymmetry": 0.28, "isotope": "17O", "quadrupole_coupling_size_MHz": 4.33, "highest_NQR_line_MHz": 1.28}}}, "ground_state": {"method": "r²SCAN", "program": "dft", "energy_above_hull_meV_per_atom": 47, "magnetic_order": "ferromagnetic"}, "notes_on_the_results": {"notes": ["By Löwdin's projections in the DFT code, Ir's d orbitals hold 6.48 electrons, and dxy + dx²−y² − (dxz + dyz)/2 − dz² is +0.14, with z along the axis of Vzz. These counts move charge from anions to cations, so they compare only between sites with like neighbours, and to about 0.03 electron. A positive imbalance makes Vzz more positive, but uneven p orbitals, which aren't counted, often outweigh it.", "The gradient at Ir is less sure than the known error says.", "At Na, Li1, Li2, O1 and O2, a coarser mesh of k-points may change the gradient by up to a quarter, or by 0.04 × 10²¹ V/m² where it is small.", "Where the asymmetry is near 1, Vzz's sign and axis say little."]}, "run_times": {"this_property": ["r²SCAN single point with electric field gradients (12 atoms, 1,617 k-points, spin-polarised): 63 s on 16 vCPUs (Intel Xeon).", "r²SCAN single point with electric field gradients on a coarser k-mesh as a check (12 atoms, 810 k-points, spin-polarised): 1.7 min on 4 vCPUs (Intel Xeon).", "r²SCAN single point (12 atoms, 864 k-points, spin-polarised): 42 s on 16 vCPUs (Intel Xeon).", "Together these used 35 vCPU-minutes."]}}